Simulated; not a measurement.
{"formula": "MoGeAs", "space_group": "C2/m", "property": "electric field gradients and quadrupole couplings", "method": {"name": "r²SCAN", "program": "dft", "known_error": "In our tests on 74 crystals, 83 quadrupole couplings of various elements lay typically 10% from the measured ones, and within 25% four times in five, though small ones can be far off."}, "notes": ["The gradients are for atoms at rest. Vzz is the tensor's principal value of largest size. A coupling is the size of eQVzz/h, for the isotope's tabulated quadrupole moment Q (Stone, IAEA, INDC(NDS)-0833, 2021)."], "caution": "Some of these results are doubtful; see the notes after them.", "structure": {"cell": {"a": 9.211, "b": 3.284, "c": 7.697, "beta": 119.68}, "sites": [["Mo", "4i", 0.1542, 0, 0.2022], ["Ge", "4i", 0.3938, 0, 0.0985], ["As", "4i", 0.1451, 0, 0.5366]], "relaxed_in": "r²SCAN", "starting_structure": "a calculated one from the Materials Project"}, "values": {"sites": {"Mo": {"Vzz_1e21_V_per_m2": -7.58, "asymmetry": 0.17, "isotope": "95Mo", "quadrupole_coupling_size_MHz": 4.03, "highest_NQR_line_MHz": 1.2}, "Ge": {"Vzz_1e21_V_per_m2": -6.58, "asymmetry": 0.77, "isotope": "73Ge", "quadrupole_coupling_size_MHz": 31.2, "highest_NQR_line_MHz": 4.94}, "As": {"Vzz_1e21_V_per_m2": -15.5, "asymmetry": 0.91, "Vzz_axis": "at 75° to its shortest bond (to As)", "isotope": "75As", "quadrupole_coupling_size_MHz": 116, "highest_NQR_line_MHz": 65.7}}}, "ground_state": {"method": "r²SCAN", "program": "dft", "energy_above_hull_meV_per_atom": 55, "magnetic_order": "none"}, "notes_on_the_results": {"notes": ["By Löwdin's projections, As's p orbital along the axis of Vzz holds 1.25 electrons, and the two across it 1.04 each on average. These counts move charge from anions to cations, so they compare only between sites with like neighbours, and to about 0.03 electron. In our tests such counts followed large changes of a gradient, but not always those of about 10%.", "At Mo and Ge, a coarser mesh of k-points may change the gradient by up to a quarter, or by 0.04 × 10²¹ V/m² where it is small.", "Where the asymmetry is near 1, Vzz's sign and axis say little."]}, "run_times": {"this_property": ["r²SCAN single point with electric field gradients, 2 runs (6 atoms): 15 s (1,920 k-points) and 21 s (4,125 k-points) on 16 vCPUs (AMD EPYC).", "r²SCAN single point (6 atoms, 972 k-points): 40 s on 4 vCPUs (AMD EPYC).", "Together these used 12 vCPU-minutes."]}}